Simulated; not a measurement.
{"material": "amorphous Be₀.₆Ge₀.₄O₁.₂N₀.₁₃ on InAs", "family": "amorphous insulators on silicon, germanium and other cubic channels", "design": {"channel": "InAs", "host": "Be", "guest": "Ge", "share": 0.4, "nitrogen": 0.1}, "what": "one periodic stack of amorphous Be₀.₆Ge₀.₄O₁.₂N₀.₁₃ and InAs(001), with two interfaces", "formula": "Be51In48As40Ge34N12O113", "method": "A stack is periodic, with two abrupt interfaces on InAs(001), and has no native oxide, interlayer, hydrogen or fixed charge. Both of the channel's faces end in In. The insulator has just enough extra anions to take the electrons of the faces' cut bonds. The insulator was melted and quenched between the faces by the learned potential PET-MAD, with every mass set to 25 u, under restraints that keep the channel whole, its back bonds free of anions, the anions apart and the film unpolarised. Then r²SCAN relaxed it for up to about eight steps at one k-point, with the channel's inner planes held, and lined up the two sides by the potentials at their atoms. The insulator's edges are medians over 6 cells of the glass alone, which PET-MAD quenched and r²SCAN relaxed. They are from PBE0 with 1/ε∞ of exact exchange, in one snapshot of PET-MAD's zero-point and 300 K vibrations. The channel's edges are HSE06's at r²SCAN's lattice, with the valence edge raised as spin–orbit coupling raises r²SCAN's. The code is our DFT code, but for the channel's lattice and spin–orbit shift and the glass's ε∞, which are VASP's.", "check_against_measurements": {"summary": "This method failed its check, against internal photoemission from one group on 12 channels and photoemission from seven groups on silicon. Between channels, a change in the insulator's conduction edge over the channel's valence edge was 0.68 eV off (root mean square), where 0.5 was allowed and predicting no change gives 0.70. A change of insulator was 0.69 eV off for electrons, against 0.64, and 0.87 for holes, against 0.92. Without silica, both were about twice as far off as predicting no change. Against internal photoemission, the conduction edges of insulators other than silica lay 0.5 eV too low on silicon, on average, and 0.5 eV too high on germanium. Barriers for holes were 0.7 eV too high on average, and Al₂O₃'s and HfO₂'s on silicon 0.9 to 2.3 eV too high. Nine of the alloy channels weren't compared, SiGe among them. The channel's gap, which the barrier for electrons subtracts, is unchecked, as are the density, the permittivity and the bonds.", "properties": {}}, "caveats": ["The potential feels no long-range field, and it sets where the ions near the interface end up, and so the interface's dipole. Melting eight pairs again in r²SCAN moved their mean barriers by up to 0.7 eV, and the standard errors leave that out.", "A stack has a gap if r²SCAN gives it over 0.3 eV at its one k-point. The others are averaged in, and the mean is unsound if they are the majority.", "By our own rule, a cell is partly crystallised if its cations' strongest Bragg peak is over half a perfect crystal's. Glassy ones have 0.15 to 0.4 of it, and some lie between.", "The hybrid's gaps of these glasses can miss those of real films by about 2 eV either way. Silica's is 9.9 eV against a measured 8.9 (Afanas'ev and Stesmans, 2000)."], "this_stack": {"electron_barrier_ev": 2.655, "hole_barrier_ev": 3.046, "r2scan_gap_at_one_k_point_ev": 1.276}, "mean_of_all_stacks": {"electron_barrier_ev": 2.622, "hole_barrier_ev": 3.079, "percent_with_a_gap": 80.0}, "partly_crystallised": false, "strongest_bragg_peak_of_the_cations": 0.175, "mean_atom_of_the_channel_faces": {"bonds_to_insulator_anions": 2.375, "bonds_to_insulator_cations": 0.312, "bonds_along_the_face": 0.0, "share_with_under_four_bonds": 0.062}, "largest_force_left_ev_angstrom": 0.097, "quench_ps": 14.1, "structure_from_learned_potential": {"lattice_angstrom": [[12.219, 0.0, 0.0], [0.0, 12.219, 0.0], [0.0, 0.0, 33.416]], "sites_fractional": [["In", 0.9711, 0.985, 0.4567], ["In", 0.2542, 0.2609, 0.4526], ["In", 0.0069, 0.5275, 0.4632], ["In", 0.231, 0.7383, 0.4578], ["In", 0.5494, 0.047, 0.4517], ["In", 0.773, 0.2865, 0.4596], ["In", 0.5009, 0.4956, 0.4457], ["In", 0.7301, 0.7312, 0.4554], ["As", 0.1177, 0.3862, 0.414], ["As", 0.3808, 0.1267, 0.4119], ["As", 0.1256, 0.8812, 0.4118], ["As", 0.3732, 0.635, 0.4107], ["As", 0.6346, 0.3707, 0.4067], ["As", 0.8812, 0.1395, 0.4126], ["As", 0.6364, 0.8839, 0.4097], ["As", 0.8789, 0.6313, 0.4121], ["In", 0.0064, 0.2564, 0.3654], ["In", 0.2528, 0.9982, 0.3657], ["In", 0.0046, 0.7552, 0.3658], ["In", 0.2495, 0.5025, 0.3665], ["In", 0.5008, 0.2493, 0.3638], ["In", 0.7597, 0.0098, 0.3647], ["In", 0.504, 0.7577, 0.3656], ["In", 0.7571, 0.5054, 0.365], ["As", 0.125, 0.125, 0.3199], ["As", 0.375, 0.375, 0.3199], ["As", 0.125, 0.625, 0.3199], ["As", 0.375, 0.875, 0.3199], ["As", 0.625, 0.125, 0.3199], ["As", 0.875, 0.375, 0.3199], ["As", 0.625, 0.625, 0.3199], ["As", 0.875, 0.875, 0.3199], ["In", 0.0, 0.0, 0.2742], ["In", 0.25, 0.25, 0.2742], ["In", 0.0, 0.5, 0.2742], ["In", 0.25, 0.75, 0.2742], ["In", 0.5, 0.0, 0.2742], ["In", 0.75, 0.25, 0.2742], ["In", 0.5, 0.5, 0.2742], ["In", 0.75, 0.75, 0.2742], ["As", 0.125, 0.375, 0.2285], ["As", 0.375, 0.125, 0.2285], ["As", 0.125, 0.875, 0.2285], ["As", 0.375, 0.625, 0.2285], ["As", 0.625, 0.375, 0.2285], ["As", 0.875, 0.125, 0.2285], ["As", 0.625, 0.875, 0.2285], ["As", 0.875, 0.625, 0.2285], ["In", 0.0, 0.25, 0.1828], ["In", 0.25, 0.0, 0.1828], ["In", 0.0, 0.75, 0.1828], ["In", 0.25, 0.5, 0.1828], ["In", 0.5, 0.25, 0.1828], ["In", 0.75, 0.0, 0.1828], ["In", 0.5, 0.75, 0.1828], ["In", 0.75, 0.5, 0.1828], ["As", 0.125, 0.125, 0.1371], ["As", 0.375, 0.375, 0.1371], ["As", 0.125, 0.625, 0.1371], ["As", 0.375, 0.875, 0.1371], ["As", 0.625, 0.125, 0.1371], ["As", 0.875, 0.375, 0.1371], ["As", 0.625, 0.625, 0.1371], ["As", 0.875, 0.875, 0.1371], ["In", 0.9991, 0.0023, 0.0927], ["In", 0.2583, 0.2433, 0.0931], ["In", 0.9992, 0.5044, 0.0917], ["In", 0.2485, 0.7494, 0.0902], ["In", 0.4927, 0.0068, 0.0898], ["In", 0.7453, 0.2521, 0.0926], ["In", 0.4995, 0.4992, 0.0904], ["In", 0.7443, 0.7567, 0.0916], ["As", 0.1257, 0.3688, 0.0516], ["As", 0.3945, 0.1519, 0.0441], ["As", 0.1408, 0.8988, 0.0473], ["As", 0.3626, 0.6126, 0.043], ["As", 0.6509, 0.3953, 0.0459], ["As", 0.865, 0.1232, 0.0468], ["As", 0.6192, 0.8779, 0.0434], ["As", 0.8821, 0.6429, 0.0459], ["In", 0.9934, 0.2533, 0.0077], ["In", 0.2562, 0.0457, 0.9985], ["In", 0.9779, 0.8108, 0.0124], ["In", 0.2409, 0.4715, 0.9985], ["In", 0.5226, 0.3101, 0.994], ["In", 0.7507, 0.9978, 0.9977], ["In", 0.5187, 0.7155, 0.0053], ["In", 0.7771, 0.5207, 0.9953], ["Be", 0.291, 0.7791, 0.7727], ["O", 0.1483, 0.6105, 0.4858], ["Be", 0.5397, 0.5448, 0.8628], ["O", 0.3968, 0.1405, 0.6727], ["Ge", 0.3709, 0.0816, 0.6258], ["Be", 0.8991, 0.8526, 0.8076], ["Ge", 0.1641, 0.2448, 0.7418], ["Be", 0.3729, 0.517, 0.667], ["Ge", 0.0853, 0.7871, 0.6585], ["O", 0.5669, 0.4627, 0.6009], ["Be", 0.0606, 0.136, 0.6098], ["Be", 0.1129, 0.6236, 0.5336], ["O", 0.4681, 0.7873, 0.6383], ["O", 0.6326, 0.5964, 0.4695], ["O", 0.1634, 0.4836, 0.7847], ["O", 0.0393, 0.2807, 0.9452], ["N", 0.4996, 0.2852, 0.7614], ["Ge", 0.8664, 0.484, 0.5389], ["O", 0.9473, 0.1024, 0.8261], ["O", 0.3315, 0.7584, 0.5826], ["O", 0.9669, 0.4992, 0.7405], ["O", 0.3528, 0.5576, 0.6212], ["O", 0.8807, 0.8973, 0.9721], ["O", 0.4821, 0.0663, 0.5928], ["O", 0.0802, 0.6859, 0.7703], ["O", 0.9583, 0.8193, 0.4787], ["Be", 0.3282, 0.8131, 0.6281], ["O", 0.8818, 0.5496, 0.6681], ["O", 0.4615, 0.7762, 0.95], ["O", 0.7259, 0.5314, 0.5411], ["O", 0.5239, 0.4477, 0.9511], ["O", 0.6451, 0.6442, 0.6851], ["O", 0.6939, 0.3294, 0.8115], ["N", 0.2956, 0.55, 0.8633], ["O", 0.688, 0.4298, 0.6617], ["O", 0.112, 0.3971, 0.8662], ["Be", 0.1655, 0.99, 0.6156], ["Be", 0.3738, 0.9304, 0.5128], ["Be", 0.9497, 0.6058, 0.7057], ["O", 0.4977, 0.9756, 0.8494], ["Ge", 0.6077, 0.888, 0.5301], ["O", 0.7925, 0.1345, 0.686], ["N", 0.3431, 0.3491, 0.902], ["O", 0.248, 0.502, 0.6857], ["O", 0.0597, 0.4282, 0.6428], ["O", 0.5809, 0.5634, 0.8183], ["Be", 0.4766, 0.7567, 0.59], ["O", 0.1904, 0.5789, 0.5691], ["N", 0.9372, 0.7847, 0.6484], ["Ge", 0.7452, 0.1384, 0.9098], ["O", 0.2856, 0.6822, 0.8072], ["O", 0.0206, 0.8468, 0.8315], ["Ge", 0.4238, 0.3306, 0.8571], ["O", 0.9745, 0.5744, 0.5249], ["Ge", 0.7676, 0.0049, 0.6634], ["Be", 0.5125, 0.7032, 0.6775], ["O", 0.8086, 0.7056, 0.8684], ["O", 0.4785, 0.2069, 0.9468], ["O", 0.9558, 0.8904, 0.7652], ["Ge", 0.8557, 0.2741, 0.5874], ["Be", 0.3545, 0.2486, 0.9414], ["Be", 0.8211, 0.698, 0.7595], ["O", 0.4977, 0.986, 0.9356], ["Ge", 0.7649, 0.2844, 0.673], ["O", 0.0733, 0.6585, 0.6928], ["O", 0.2955, 0.6959, 0.7336], ["O", 0.644, 0.1013, 0.8083], ["O", 0.0882, 0.8888, 0.6121], ["Be", 0.9168, 0.9439, 0.9317], ["O", 0.1657, 0.3561, 0.5803], ["Ge", 0.0936, 0.0319, 0.6968], ["Ge", 0.7422, 0.57, 0.6566], ["Be", 0.0471, 0.372, 0.6005], ["O", 0.1802, 0.7732, 0.8806], ["Be", 0.3816, 0.3402, 0.7713], ["Ge", 0.2208, 0.4455, 0.8938], ["O", 0.5257, 0.6424, 0.5705], ["N", 0.4705, 0.3789, 0.6761], ["O", 0.6318, 0.9628, 0.6438], ["Be", 0.4956, 0.7926, 0.7459], ["O", 0.9654, 0.0578, 0.7155], ["O", 0.3761, 0.3725, 0.4697], ["O", 0.7355, 0.4896, 0.9375], ["O", 0.919, 0.2502, 0.7534], ["Be", 0.8025, 0.4751, 0.9005], ["O", 0.702, 0.8066, 0.5092], ["Be", 0.2564, 0.7812, 0.5455], ["N", 0.8624, 0.0517, 0.9109], ["Ge", 0.4362, 0.3551, 0.518], ["O", 0.6145, 0.7881, 0.8169], ["N", 0.3616, 0.4363, 0.5534], ["O", 0.1311, 0.0742, 0.5779], ["Be", 0.5164, 0.5395, 0.7771], ["O", 0.9158, 0.8563, 0.5599], ["O", 0.1262, 0.7586, 0.5415], ["O", 0.9681, 0.5521, 0.8292], ["O", 0.8723, 0.7281, 0.7991], ["Ge", 0.9382, 0.884, 0.6101], ["Ge", 0.0196, 0.8438, 0.5245], ["O", 0.854, 0.0002, 0.6204], ["O", 0.4202, 0.8458, 0.7788], ["Be", 0.8792, 0.6517, 0.8351], ["N", 0.4232, 0.7629, 0.8661], ["Ge", 0.7575, 0.0922, 0.5227], ["O", 0.6692, 0.0097, 0.5537], ["O", 0.3529, 0.3545, 0.976], ["O", 0.1176, 0.8915, 0.6959], ["O", 0.7585, 0.4603, 0.8583], ["Be", 0.5827, 0.9836, 0.5963], ["O", 0.7299, 0.6227, 0.6099], ["O", 0.7924, 0.9211, 0.8262], ["Be", 0.5717, 0.4147, 0.6427], ["Be", 0.868, 0.7959, 0.6892], ["O", 0.2476, 0.3115, 0.6523], ["N", 0.9095, 0.4107, 0.5828], ["Ge", 0.2872, 0.7021, 0.8609], ["O", 0.2058, 0.8718, 0.777], ["Ge", 0.7248, 0.8147, 0.8556], ["Ge", 0.9732, 0.0563, 0.8757], ["O", 0.0124, 0.9229, 0.8999], ["Be", 0.9409, 0.442, 0.6549], ["O", 0.5941, 0.4893, 0.7428], ["Be", 0.6542, 0.4405, 0.8339], ["Be", 0.5481, 0.8709, 0.6634], ["Ge", 0.1796, 0.0727, 0.5286], ["Ge", 0.2851, 0.5251, 0.808], ["Be", 0.5467, 0.1021, 0.9408], ["O", 0.7095, 0.6524, 0.7633], ["O", 0.8759, 0.7045, 0.7189], ["O", 0.6214, 0.0835, 0.8887], ["O", 0.8697, 0.0261, 0.5055], ["Be", 0.1548, 0.4024, 0.6727], ["O", 0.5644, 0.6073, 0.9013], ["O", 0.8923, 0.3447, 0.683], ["O", 0.5317, 0.8208, 0.7043], ["N", 0.1576, 0.4874, 0.942], ["O", 0.9383, 0.4263, 0.9853], ["N", 0.2246, 0.7284, 0.6466], ["Be", 0.6222, 0.6724, 0.7949], ["Ge", 0.4452, 0.5247, 0.5826], ["Be", 0.2578, 0.6451, 0.6039], ["Be", 0.4154, 0.4091, 0.9392], ["Be", 0.8671, 0.1379, 0.7321], ["Ge", 0.4784, 0.8491, 0.8269], ["O", 0.9856, 0.23, 0.6046], ["O", 0.0867, 0.0975, 0.9804], ["O", 0.8103, 0.9087, 0.6993], ["O", 0.7486, 0.2495, 0.6219], ["Ge", 0.2184, 0.6431, 0.6928], ["O", 0.0947, 0.128, 0.8866], ["O", 0.6741, 0.2762, 0.7133], ["Ge", 0.1241, 0.1643, 0.9358], ["O", 0.9233, 0.3343, 0.8331], ["O", 0.499, 0.9433, 0.5004], ["Ge", 0.5308, 0.7469, 0.9055], ["Ge", 0.563, 0.3634, 0.7218], ["Ge", 0.593, 0.236, 0.7983], ["O", 0.797, 0.2189, 0.5433], ["O", 0.2638, 0.1615, 0.9432], ["Be", 0.6442, 0.5232, 0.5061], ["Be", 0.561, 0.0881, 0.8467], ["Be", 0.4013, 0.1358, 0.5557], ["O", 0.3215, 0.0351, 0.5324], ["Be", 0.6513, 0.5713, 0.5807], ["O", 0.5373, 0.4176, 0.8605], ["Ge", 0.0764, 0.8249, 0.7825], ["Be", 0.7925, 0.3349, 0.849], ["O", 0.546, 0.8625, 0.5759], ["Ge", 0.3605, 0.2787, 0.6829], ["O", 0.311, 0.9107, 0.9731], ["Ge", 0.0187, 0.4297, 0.9414], ["O", 0.7703, 0.2593, 0.8868], ["O", 0.4343, 0.6071, 0.6899], ["O", 0.1874, 0.1128, 0.723], ["Ge", 0.0372, 0.555, 0.7825], ["O", 0.8108, 0.0516, 0.7603], ["O", 0.3891, 0.5094, 0.7685], ["O", 0.9335, 0.4632, 0.9009], ["N", 0.6365, 0.8484, 0.8966], ["Be", 0.565, 0.9638, 0.8966], ["O", 0.3029, 0.2957, 0.7339], ["Be", 0.9632, 0.3583, 0.7248], ["O", 0.4944, 0.2094, 0.8401], ["O", 0.118, 0.2375, 0.791], ["O", 0.4509, 0.2165, 0.526], ["O", 0.0922, 0.3366, 0.712], ["Ge", 0.9761, 0.2314, 0.8029], ["O", 0.1104, 0.0784, 0.647], ["O", 0.5141, 0.668, 0.7572], ["O", 0.5571, 0.4298, 0.5052], ["O", 0.3079, 0.8253, 0.5064], ["Be", 0.4164, 0.9018, 0.9526], ["Be", 0.7518, 0.0287, 0.7987], ["Be", 0.231, 0.4584, 0.5662], ["Be", 0.0783, 0.84, 0.8724], ["Be", 0.6135, 0.5377, 0.9425], ["Be", 0.6319, 0.6116, 0.7307], ["O", 0.1673, 0.1843, 0.4981], ["O", 0.6793, 0.1162, 0.9585], ["O", 0.8636, 0.4122, 0.4902], ["O", 0.635, 0.6208, 0.9801], ["O", 0.3189, 0.1856, 0.5931], ["Be", 0.2467, 0.2878, 0.6052], ["O", 0.2941, 0.9584, 0.6263], ["Be", 0.4015, 0.6178, 0.7354], ["O", 0.3384, 0.3636, 0.8152], ["Be", 0.8883, 0.9673, 0.7379], ["Be", 0.9911, 0.4362, 0.8572], ["O", 0.6738, 0.1412, 0.4822], ["O", 0.095, 0.9674, 0.508]]}, "structure_after_r2scan": {"lattice_angstrom": [[12.219, 0.0, 0.0], [0.0, 12.219, 0.0], [0.0, 0.0, 33.416]], "sites_fractional": [["In", 0.9668, 0.9786, 0.4573], ["In", 0.2487, 0.2532, 0.4528], ["In", 0.0007, 0.5206, 0.4636], ["In", 0.2268, 0.7286, 0.458], ["In", 0.5414, 0.0399, 0.4524], ["In", 0.7685, 0.278, 0.4618], ["In", 0.497, 0.4883, 0.4459], ["In", 0.7244, 0.7235, 0.4557], ["As", 0.1148, 0.382, 0.4145], ["As", 0.3768, 0.1215, 0.4118], ["As", 0.1236, 0.8762, 0.4127], ["As", 0.3708, 0.6296, 0.411], ["As", 0.6339, 0.3652, 0.4077], ["As", 0.8789, 0.1356, 0.4137], ["As", 0.633, 0.8797, 0.4102], ["As", 0.8752, 0.6273, 0.4125], ["In", 0.0034, 0.2533, 0.3658], ["In", 0.2487, 0.9942, 0.3657], ["In", 0.0018, 0.7521, 0.3662], ["In", 0.2466, 0.4986, 0.3667], ["In", 0.4985, 0.2466, 0.3645], ["In", 0.7569, 0.0069, 0.3655], ["In", 0.5009, 0.7545, 0.3659], ["In", 0.7543, 0.5019, 0.3656], ["As", 0.125, 0.125, 0.3199], ["As", 0.375, 0.375, 0.3199], ["As", 0.125, 0.625, 0.3199], ["As", 0.375, 0.875, 0.3199], ["As", 0.625, 0.125, 0.3199], ["As", 0.875, 0.375, 0.3199], ["As", 0.625, 0.625, 0.3199], ["As", 0.875, 0.875, 0.3199], ["In", 0.0, 0.0, 0.2742], ["In", 0.25, 0.25, 0.2742], ["In", 0.0, 0.5, 0.2742], ["In", 0.25, 0.75, 0.2742], ["In", 0.5, 0.0, 0.2742], ["In", 0.75, 0.25, 0.2742], ["In", 0.5, 0.5, 0.2742], ["In", 0.75, 0.75, 0.2742], ["As", 0.125, 0.375, 0.2285], ["As", 0.375, 0.125, 0.2285], ["As", 0.125, 0.875, 0.2285], ["As", 0.375, 0.625, 0.2285], ["As", 0.625, 0.375, 0.2285], ["As", 0.875, 0.125, 0.2285], ["As", 0.625, 0.875, 0.2285], ["As", 0.875, 0.625, 0.2285], ["In", 0.0, 0.25, 0.1828], ["In", 0.25, 0.0, 0.1828], ["In", 0.0, 0.75, 0.1828], ["In", 0.25, 0.5, 0.1828], ["In", 0.5, 0.25, 0.1828], ["In", 0.75, 0.0, 0.1828], ["In", 0.5, 0.75, 0.1828], ["In", 0.75, 0.5, 0.1828], ["As", 0.125, 0.125, 0.1371], ["As", 0.375, 0.375, 0.1371], ["As", 0.125, 0.625, 0.1371], ["As", 0.375, 0.875, 0.1371], ["As", 0.625, 0.125, 0.1371], ["As", 0.875, 0.375, 0.1371], ["As", 0.625, 0.625, 0.1371], ["As", 0.875, 0.875, 0.1371], ["In", 0.9979, 0.0019, 0.0922], ["In", 0.258, 0.2438, 0.0927], ["In", 0.9981, 0.5043, 0.0914], ["In", 0.2481, 0.7492, 0.0896], ["In", 0.4935, 0.0052, 0.0893], ["In", 0.7451, 0.2517, 0.0922], ["In", 0.4983, 0.4986, 0.0897], ["In", 0.7452, 0.7551, 0.0909], ["As", 0.1193, 0.3633, 0.0516], ["As", 0.3928, 0.1489, 0.044], ["As", 0.137, 0.8951, 0.0469], ["As", 0.3564, 0.6065, 0.0425], ["As", 0.646, 0.3904, 0.0451], ["As", 0.858, 0.1164, 0.0465], ["As", 0.6153, 0.8711, 0.0428], ["As", 0.8789, 0.6366, 0.0446], ["In", 0.9868, 0.2457, 0.0079], ["In", 0.2523, 0.0398, 0.9993], ["In", 0.9759, 0.8038, 0.0116], ["In", 0.2346, 0.4621, 0.9976], ["In", 0.5157, 0.3002, 0.994], ["In", 0.7452, 0.9897, 0.9964], ["In", 0.5134, 0.7079, 0.0049], ["In", 0.7702, 0.5131, 0.9942], ["Be", 0.2805, 0.7621, 0.772], ["O", 0.1429, 0.6014, 0.4857], ["Be", 0.5305, 0.5303, 0.8621], ["O", 0.3866, 0.126, 0.6723], ["Ge", 0.3626, 0.0684, 0.625], ["Be", 0.8882, 0.8366, 0.8066], ["Ge", 0.1577, 0.231, 0.7412], ["Be", 0.3625, 0.507, 0.6653], ["Ge", 0.0775, 0.7742, 0.6576], ["O", 0.5605, 0.4499, 0.6003], ["Be", 0.0525, 0.1225, 0.6093], ["Be", 0.1068, 0.6131, 0.5335], ["O", 0.4608, 0.7742, 0.6377], ["O", 0.625, 0.5905, 0.4707], ["O", 0.1547, 0.4683, 0.7846], ["O", 0.0307, 0.2702, 0.9453], ["N", 0.492, 0.2762, 0.761], ["Ge", 0.8623, 0.4764, 0.5393], ["O", 0.9423, 0.0886, 0.8254], ["O", 0.3251, 0.745, 0.5822], ["O", 0.9584, 0.4841, 0.7399], ["O", 0.3465, 0.5445, 0.6199], ["O", 0.8754, 0.8895, 0.9722], ["O", 0.4754, 0.0536, 0.5928], ["O", 0.071, 0.6703, 0.7698], ["O", 0.9525, 0.811, 0.4781], ["Be", 0.3208, 0.7998, 0.6274], ["O", 0.8738, 0.5349, 0.6676], ["O", 0.4534, 0.7652, 0.9495], ["O", 0.7217, 0.5231, 0.5411], ["O", 0.5154, 0.437, 0.9515], ["O", 0.6366, 0.6295, 0.6843], ["O", 0.685, 0.3136, 0.8113], ["N", 0.286, 0.5358, 0.8631], ["O", 0.6809, 0.4153, 0.6608], ["O", 0.1026, 0.3818, 0.8667], ["Be", 0.1576, 0.9772, 0.6151], ["Be", 0.3686, 0.9199, 0.5128], ["Be", 0.9416, 0.5913, 0.705], ["O", 0.4893, 0.962, 0.8486], ["Ge", 0.6019, 0.8776, 0.5298], ["O", 0.7845, 0.1199, 0.6852], ["N", 0.3351, 0.3351, 0.9018], ["O", 0.24, 0.4889, 0.6846], ["O", 0.052, 0.4143, 0.6425], ["O", 0.57, 0.5477, 0.8174], ["Be", 0.4703, 0.7443, 0.5892], ["O", 0.1847, 0.5665, 0.5683], ["N", 0.9294, 0.7708, 0.6479], ["Ge", 0.7364, 0.1264, 0.9086], ["O", 0.2775, 0.666, 0.8066], ["O", 0.01, 0.8318, 0.8304], ["Ge", 0.4156, 0.3158, 0.8567], ["O", 0.9702, 0.5673, 0.5258], ["Ge", 0.7597, 0.9908, 0.6625], ["Be", 0.5036, 0.6895, 0.6765], ["O", 0.7978, 0.6903, 0.8678], ["O", 0.4704, 0.1959, 0.9468], ["O", 0.9446, 0.874, 0.7641], ["Ge", 0.8487, 0.2628, 0.5861], ["Be", 0.3465, 0.2362, 0.941], ["Be", 0.8113, 0.6827, 0.7587], ["O", 0.4892, 0.9751, 0.9347], ["Ge", 0.7576, 0.2694, 0.672], ["O", 0.0643, 0.645, 0.6919], ["O", 0.2866, 0.6793, 0.7331], ["O", 0.6344, 0.0864, 0.8072], ["O", 0.0794, 0.8769, 0.612], ["Be", 0.9078, 0.9314, 0.9306], ["O", 0.1595, 0.3447, 0.5799], ["Ge", 0.0858, 0.0178, 0.6963], ["Ge", 0.7344, 0.5554, 0.656], ["Be", 0.0408, 0.3617, 0.5998], ["O", 0.1678, 0.7561, 0.8802], ["Be", 0.3745, 0.3344, 0.7704], ["Ge", 0.2124, 0.4314, 0.8934], ["O", 0.5202, 0.6305, 0.5702], ["N", 0.4653, 0.3621, 0.6751], ["O", 0.6234, 0.9486, 0.6436], ["Be", 0.4853, 0.7774, 0.7453], ["O", 0.9568, 0.0422, 0.7148], ["O", 0.374, 0.3623, 0.4691], ["O", 0.7264, 0.4795, 0.9367], ["O", 0.9119, 0.235, 0.7529], ["Be", 0.7928, 0.4613, 0.8997], ["O", 0.6994, 0.7983, 0.5099], ["Be", 0.2507, 0.7695, 0.5452], ["N", 0.8534, 0.0395, 0.91], ["Ge", 0.4336, 0.343, 0.5172], ["O", 0.603, 0.7721, 0.8165], ["N", 0.3565, 0.4228, 0.5526], ["O", 0.126, 0.0627, 0.5778], ["Be", 0.5081, 0.5223, 0.7759], ["O", 0.91, 0.8419, 0.5591], ["O", 0.1208, 0.7479, 0.5414], ["O", 0.9601, 0.5373, 0.8289], ["O", 0.8622, 0.7114, 0.7985], ["Ge", 0.9298, 0.8693, 0.6093], ["Ge", 0.0145, 0.8329, 0.5239], ["O", 0.8452, 0.9853, 0.6195], ["O", 0.41, 0.8307, 0.7782], ["Be", 0.8689, 0.6356, 0.8345], ["N", 0.4109, 0.7523, 0.866], ["Ge", 0.7508, 0.0814, 0.5225], ["O", 0.6625, 0.9993, 0.5535], ["O", 0.3449, 0.3438, 0.9759], ["O", 0.1101, 0.8772, 0.6954], ["O", 0.7495, 0.447, 0.8573], ["Be", 0.5746, 0.9703, 0.5964], ["O", 0.7229, 0.6124, 0.61], ["O", 0.7819, 0.9053, 0.8249], ["Be", 0.5648, 0.3995, 0.6417], ["Be", 0.8587, 0.7808, 0.6885], ["O", 0.2404, 0.2982, 0.6517], ["N", 0.9037, 0.3991, 0.5825], ["Ge", 0.2767, 0.6873, 0.8602], ["O", 0.1959, 0.8552, 0.7767], ["Ge", 0.7145, 0.7999, 0.8548], ["Ge", 0.9656, 0.0442, 0.8752], ["O", 0.0036, 0.91, 0.8988], ["Be", 0.9333, 0.4277, 0.6547], ["O", 0.5869, 0.4753, 0.7416], ["Be", 0.6448, 0.4244, 0.8335], ["Be", 0.5405, 0.857, 0.6633], ["Ge", 0.1747, 0.0621, 0.5285], ["Ge", 0.277, 0.5088, 0.8078], ["Be", 0.5381, 0.0915, 0.9395], ["O", 0.6987, 0.6398, 0.7624], ["O", 0.8668, 0.6893, 0.7182], ["O", 0.6122, 0.072, 0.8877], ["O", 0.8669, 0.0192, 0.5068], ["Be", 0.1476, 0.3877, 0.6719], ["O", 0.5526, 0.5946, 0.9006], ["O", 0.8851, 0.3296, 0.6823], ["O", 0.523, 0.8058, 0.7039], ["N", 0.1494, 0.4763, 0.9414], ["O", 0.9308, 0.4189, 0.9848], ["N", 0.2172, 0.7148, 0.646], ["Be", 0.6107, 0.6576, 0.7939], ["Ge", 0.44, 0.5117, 0.5815], ["Be", 0.2517, 0.632, 0.603], ["Be", 0.4078, 0.3966, 0.9386], ["Be", 0.86, 0.123, 0.7317], ["Ge", 0.468, 0.8353, 0.8263], ["O", 0.9767, 0.2156, 0.6033], ["O", 0.0797, 0.0902, 0.9818], ["O", 0.8005, 0.8937, 0.6986], ["O", 0.7421, 0.2361, 0.6206], ["Ge", 0.2086, 0.6295, 0.692], ["O", 0.0862, 0.1155, 0.8875], ["O", 0.6681, 0.2625, 0.7128], ["Ge", 0.1155, 0.1534, 0.9363], ["O", 0.9153, 0.3198, 0.8325], ["O", 0.493, 0.9326, 0.5003], ["Ge", 0.5204, 0.7348, 0.9046], ["Ge", 0.5563, 0.3491, 0.7204], ["Ge", 0.5839, 0.2215, 0.797], ["O", 0.788, 0.2111, 0.5417], ["O", 0.2558, 0.149, 0.9438], ["Be", 0.6405, 0.5137, 0.5061], ["Be", 0.5515, 0.0744, 0.8455], ["Be", 0.3964, 0.1248, 0.5554], ["O", 0.3163, 0.0243, 0.5324], ["Be", 0.6456, 0.5622, 0.5801], ["O", 0.5291, 0.4028, 0.8607], ["Ge", 0.0657, 0.8095, 0.7814], ["Be", 0.7842, 0.3211, 0.8481], ["O", 0.5394, 0.8503, 0.5755], ["Ge", 0.3536, 0.2651, 0.6823], ["O", 0.3171, 0.9009, 0.9803], ["Ge", 0.0103, 0.4186, 0.9406], ["O", 0.7628, 0.2486, 0.8867], ["O", 0.426, 0.593, 0.689], ["O", 0.1787, 0.0981, 0.7233], ["Ge", 0.0286, 0.5396, 0.782], ["O", 0.8018, 0.0371, 0.7595], ["O", 0.3805, 0.491, 0.7673], ["O", 0.9239, 0.4499, 0.9003], ["N", 0.6269, 0.8356, 0.8959], ["Be", 0.5557, 0.9514, 0.8954], ["O", 0.2961, 0.2828, 0.7333], ["Be", 0.9558, 0.3428, 0.7239], ["O", 0.4849, 0.1949, 0.839], ["O", 0.1116, 0.2254, 0.7906], ["O", 0.4481, 0.204, 0.5254], ["O", 0.0851, 0.3225, 0.7114], ["Ge", 0.9699, 0.2177, 0.8022], ["O", 0.1024, 0.0658, 0.6467], ["O", 0.5031, 0.6522, 0.7565], ["O", 0.5545, 0.4188, 0.5055], ["O", 0.3032, 0.8146, 0.5067], ["Be", 0.4124, 0.8911, 0.9539], ["Be", 0.7414, 0.013, 0.7976], ["Be", 0.2256, 0.446, 0.5652], ["Be", 0.0675, 0.8256, 0.8712], ["Be", 0.6042, 0.5271, 0.9418], ["Be", 0.6235, 0.5971, 0.7296], ["O", 0.1618, 0.174, 0.4981], ["O", 0.6714, 0.1065, 0.9576], ["O", 0.8608, 0.4068, 0.4905], ["O", 0.6277, 0.6119, 0.9792], ["O", 0.3138, 0.1745, 0.5924], ["Be", 0.2401, 0.2751, 0.6047], ["O", 0.2855, 0.9452, 0.6255], ["Be", 0.3926, 0.6019, 0.7342], ["O", 0.33, 0.3512, 0.8149], ["Be", 0.8784, 0.9518, 0.7367], ["Be", 0.9823, 0.422, 0.8568], ["O", 0.6687, 0.1302, 0.4818], ["O", 0.0901, 0.9565, 0.5082]]}, "definitions": "The barrier for holes is the channel's valence edge less the insulator's, and that for electrons is the insulator's conduction edge less the channel's. By our own rule, the glass's valence edge passes over one filled level for every 20 anions, which in oxides usually puts it 0.2 to 0.7 eV under the highest, and with nitrogen can put it further. Its conduction edge passes over up to as many empty levels that are spread over fewer than ten atoms.", "run_times": ["r²SCAN and HSE06 on the channel's crystal in our DFT code (8 atoms): 52 s on 16 vCPUs (AMD EPYC).", "melt, quench and vibrations of the glass with PET-MAD, 6 runs (133 atoms): 1,301 to 3,089 s each on 4 vCPUs (AMD EPYC, Intel Xeon).", "r²SCAN relaxation of the glass in our DFT code, 6 runs (133 atoms): 210 to 521 s each on 16 vCPUs (AMD EPYC, Intel Xeon).", "levels of the glass in our DFT code, once with HSE06 and twice with dielectric-dependent PBE0, 6 runs (133 atoms): 269 to 486 s each on 16 vCPUs (AMD EPYC, Intel Xeon).", "melt and quench of the insulator on the channel with PET-MAD, 10 runs (298 atoms): 1,606 to 2,785 s each on 16 vCPUs (AMD EPYC).", "r²SCAN relaxation of the stack in our DFT code, 10 runs (298 atoms): 265 to 815 s each on 16 vCPUs (AMD EPYC, Intel Xeon)."]}